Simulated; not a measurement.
{"formula": "DyCoGa5", "space_group": "P4/mmm", "property": "surface energy and work function", "of": {"face": "(1 0 0)", "terminations": ["DyCoGa2, with 3 Ga at 2.09 Å beneath it as cut", "3 Ga, with DyCoGa2 at 2.09 Å beneath it as cut"]}, "method": {"name": "r²SCAN on a slab", "program": "our DFT code", "known_error": "In our r²SCAN tests, work functions were 0.2 eV too low on average and up to 0.7 (37 faces of 16 crystals), and five elements' mean surface energies within 21% of measurement; compounds' are untested."}, "notes": ["The slab has no spin, so any moment that Co would take up at the face is left out.", "The surface stress is rough: in our test on one face of a metal, it went from 0.8 to 1.9 N/m with the mesh and the thickness.", "The cut breaks 21.3 Ga–Ga (2.95 to 2.96 Å), 14.2 Dy–Ga (2.95 to 2.96 Å) and 7.1 Co–Ga (2.44 Å) bonds per nm², for the two new faces together.", "The slab's two sides differ, so its energy and stress are their means, and any pair of numbers is in the order of the terminations.", "The slab is bare and stoichiometric. A learned potential (PET-OMat) chose its cut and starting positions, from which r²SCAN relaxed it, with its middle held. A reconstruction may have been missed, and no other thickness was tried.", "The remaining notes are on the crystal's structure and ground state.", "Dy is calculated as trivalent, with its 4f electrons held in the core, so their moment and levels are left out. Its PAW file is pslibrary's, regenerated with an added f projector that was set by agreement with VASP."], "structure": {"cell": {"a": 4.177, "c": 6.746}, "sites": [["Dy", "1a", 0, 0, 0], ["Co", "1b", 0, 0, 0.5], ["Ga", "1c", 0.5, 0.5, 0], ["Ga", "4i", 0, 0.5, 0.3117]], "relaxed_in": "r²SCAN", "starting_structure": "a calculated one from the Materials Project", "slab": {"atoms": 28, "thickness_A": 16.7, "surface_cell": {"a": 4.18, "b": 6.75, "gamma": 90.0}}}, "values": {"mean_surface_energy_J_per_m2": 1.32, "work_function_eV": [4.08, 4.65], "mean_tensile_surface_stress_averaged_over_directions_N_per_m": 1.8, "outer_atoms_move_out_from_slab_middle_A": [{"Dy": 0.04, "Co": -0.14, "Ga": 0.13}, {"Ga": 0.08}]}, "ground_state": {"method": "r²SCAN", "program": "our DFT code", "energy_above_hull_meV_per_atom": 0, "magnetic_order_without_4f_moments": "none"}, "notes_on_the_results": {"notes": ["Another cut of this face gives 1.42 J/m²."]}, "run_times": {"this_property": ["The learned potential PET-OMat, first guess at the structure, which DFT may not use (7 atoms): 11 s on 4 vCPUs (AMD EPYC).", "The learned potential PET-OMat, screening and relaxations of candidate slabs, 4 runs (at most 112 atoms): from 32 s (1 face) to 7.9 min (13 faces) on 16 vCPUs, summing to 12 min.", "Our DFT code, r²SCAN relaxation in a fixed cell, 5 runs (cell with vacuum): from 13 s (14 atoms, 81 k-points, 4 steps) to 1.9 min (56 atoms, 27 k-points, 6 steps) on 16 vCPUs (AMD EPYC), summing to 4.9 min.", "Our DFT code, r²SCAN single point, 4 runs: from 25 s (7 atoms, 1,690 k-points) to 54 s (7 atoms, 1,729 k-points) on 4 vCPUs (AMD EPYC), summing to 2.7 min.", "Our DFT code, r²SCAN single point, 6 runs: from 21 s (14 atoms, 1,040 k-points) to 1.9 min (56 atoms, 52 k-points, cell with vacuum) on 16 vCPUs (AMD EPYC), summing to 5.9 min.", "Together these used 6.2 vCPU-hours.", "These runs were for 5 cuts of its faces together."]}}